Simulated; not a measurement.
{"formula": "LiBa3SbO6", "space_group": "R-3c", "property": "band gap", "method": {"name": "HSE06, without phonons or spin–orbit coupling, but for the values that name the coupling", "program": "dft", "known_error": "In our tests on crystals other than halides to which it gave 4 to 6 eV, HSE06 missed 14 measured band gaps by 0.4 eV on average, nearly always too narrow, and 28 edges of absorption by as much, either way."}, "notes": ["The change that spin–orbit coupling makes to the gap is from HSE06 made self-consistent with it.", "Coordinates of k are in the reciprocal axes of the conventional cell."], "structure": {"cell": {"a": 10.302, "c": 11.564}, "sites": [["Li", "6a", 0, 0, 0.25], ["Ba", "18e", 0.3504, 0, 0.25], ["Sb", "6b", 0, 0, 0], ["O", "36f", 0.0174, 0.165, 0.3964]], "relaxed_in": "r²SCAN", "starting_structure": "a calculated one from the Open Quantum Materials Database"}, "values": {"band_gap_eV": 4.89, "gap_type": "indirect", "valence_top_at": "zone-boundary point k = (0.5, 0.5, 0)", "conduction_bottom_at": "Γ", "least_direct_gap_eV": 5.12, "least_direct_gap_at": "Γ", "band_gap_with_spin_orbit_eV": 4.89, "least_direct_gap_with_spin_orbit_eV": 5.1}, "ground_state": {"method": "r²SCAN", "program": "dft", "energy_above_hull_meV_per_atom": 0, "band_gap_eV": 3.93, "band_gap_with_spin_orbit_eV": 3.94, "magnetic_order": "none"}, "run_times": {"this_property": ["HSE06 single point with band energies, 2 runs (22 atoms, 3×3×3 k-mesh): 19 s (bands at 1 k-point) and 30 s (bands at 6 k-points) on 16 vCPUs (AMD EPYC).", "HSE06+SOC single point with band energies (22 atoms, 3×3×3 k-mesh, bands at 1 k-point): 85 s on 32 vCPUs (Intel Xeon).", "Together these used 58 vCPU-minutes."]}}